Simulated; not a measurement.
{"material": "amorphous SiO₂/largely crystalline HfO₂ with an oxide layer of 50% Ta and 50% Tl", "family": "dipole layers between amorphous silica and largely crystalline hafnia", "design": {"dopant": "Tl", "codopant": "Ta", "share": 50}, "added_cations_1e14_per_cm2": {"Ta": 3.63, "Tl": 3.63}, "method": "Learned potentials made this structure. NEP89 quenched the two films, and PET-MAD relaxed them, and then, with every mass set to 25 u, melted the middle of the stack at 5000 K, held it at 3200 K for 4.5 ps, cooled it to 1400 K in 9 ps and then to 100 K, and relaxed it. r²SCAN at 500 eV (PAW, Γ point, dipole correction) then relaxed it for up to 12 steps, towards 0.12 eV/Å. Atoms tagged 0 stayed where the potentials put them, and those tagged 2 moved as one body. The undoped stacks' and crystalline oxides' values were calculated beforehand in the DFT code, with the same PAW files. A threshold shift is the vacuum step of a blank, which is the same stack with a layer of HfO₂, less this stack's.", "check_against_measurements": "This method missed its check: for six elements, differences between mean shifts were 0.32 V off, where 0.25 was allowed and predicting no change gives 0.44. That supports a large change's direction, and not its size. The other quantities are unchecked. No measured shift was compared for Tl.", "limits": "There is no silicon channel, gate metal or fixed charge, and the layer was put at the interface by hand. The potentials have no explicit long-range electrostatics. PET-MAD's energies favour large dipoles more than r²SCAN's do, so it probably exaggerates differences between layers. The slab's free faces can set its gap. The melt's height is fixed by an assumed volume for each oxide, which the added thickness mostly repeats.", "note": "This is one small glass. Its step scatters from glass to glass by 0.6 to 1.2 V, depending on the layer, so only the mean of many is a prediction. A state's shares are as the DFT code divides it among the atoms, and another division would give other shares.", "zero_of_the_shifts": "The blank only adds HfO₂ to HfO₂, which should shift nothing, yet its vacuum step lies 0.26 ± 0.05 V from that of the stack with no layer, for an unknown cause. So the zero of these shifts is unsure by about that much, and those from the blank were mostly more negative than the measured ones.", "threshold_shift_of_all_cells_V": {"mean": -0.627, "standard_error": 0.073, "cells": 128, "mean_from_the_stack_with_no_layer": -0.362}, "r2SCAN": {"vacuum_step_hafnia_less_silica_eV": -1.046, "slab_gap_eV": 3.786, "highest_filled_state_shares": {"O": 0.68, "Si": 0.03, "Hf": 0.0, "Ta": 0.0, "Tl": 0.28}, "lowest_empty_state_shares": {"O": 0.37, "Si": 0.01, "Hf": 0.02, "Ta": 0.55, "Tl": 0.05}, "threshold_shift_V": -0.498, "largest_force_left_eV_per_angstrom": 0.111, "dopants": {"Ta": {"effective_coordination_number": 4.85, "oxygen_bond_angstrom": 1.92, "share_of_its_oxygens_on_Si": 0.41, "share_of_its_oxygens_on_Hf": 0.35}, "Tl": {"effective_coordination_number": 4.76, "oxygen_bond_angstrom": 2.708, "share_of_its_oxygens_on_Si": 0.53, "share_of_its_oxygens_on_Hf": 0.41}}, "Si_O_Si_bridges": 43, "oxygens_on_one_Si": 10, "O_O_bonds": 0}, "structure_from_the_learned_potentials": {"cell_angstrom": [10.5, 10.5, 29.0], "elements": "O Si Si Si O O O Si O O O O O O O Si O O Si Si O O Si O O Si O O Si O Si O Si O Si O O O Si O O O O O Si Si O O O Si O O O O Si O O Si O O O O O Si O Si O Si Si Si O O O O O Hf O Hf O O Hf Hf Hf Hf Hf O O O Hf O O O O Hf O Hf O O O O O O O O O O O O O Hf O Hf Hf O Hf Hf O O O O Hf Hf O O O Hf O O Hf O Hf Hf Hf O O O Hf O O O O Hf O O Ta O O O O Tl O O O O Ta Ta Ta Tl O O Tl O O Tl", "tags": "11101010011010101100010010001110100001111110111101101010100001010011101011112111111121212122222122121222122212212221111121112221112222112212212111111111111111111111", "positions_angstrom": [[2.038, 6.615, 16.3], [6.79, 9.22, 10.382], [1.627, 7.776, 11.433], [6.634, 8.382, 7.267], [4.176, 1.352, 11.621], [3.826, 2.789, 8.582], [8.28, 8.841, 10.966], [9.465, 2.589, 8.035], [0.504, 2.255, 7.571], [0.278, 8.29, 12.261], [1.212, 8.04, 9.909], [0.215, 10.23, 7.528], [5.654, 8.322, 11.241], [9.564, 5.928, 5.847], [6.47, 0.289, 10.724], [0.152, 10.073, 5.893], [1.701, 3.633, 10.44], [6.354, 2.234, 12.645], [8.408, 1.641, 5.598], [4.251, 2.934, 7.042], [5.741, 6.997, 7.269], [4.729, 9.818, 13.198], [5.97, 5.375, 7.19], [7.142, 5.053, 6.126], [4.32, 1.338, 14.405], [5.689, 0.572, 5.86], [8.088, 7.968, 6.724], [10.138, 7.206, 8.158], [0.604, 2.449, 10.443], [2.126, 6.168, 11.544], [7.203, 2.192, 14.02], [8.391, 1.663, 7.233], [5.005, 3.849, 9.379], [6.766, 9.087, 8.709], [2.854, 0.858, 5.906], [1.548, 0.157, 5.233], [4.211, 0.313, 5.19], [1.232, 1.094, 9.757], [0.486, 6.665, 9.359], [8.33, 9.898, 19.729], [4.356, 7.306, 13.627], [9.5, 0.143, 12.466], [4.037, 4.879, 10.169], [4.683, 4.481, 6.743], [9.278, 9.036, 12.285], [4.466, 8.385, 12.399], [8.175, 5.024, 16.42], [9.626, 2.615, 9.669], [3.076, 2.492, 5.98], [3.753, 0.678, 13.025], [1.795, 5.737, 8.942], [6.43, 4.784, 8.625], [10.122, 5.925, 10.456], [9.149, 4.119, 7.638], [7.308, 3.671, 16.579], [2.651, 0.53, 7.516], [3.008, 8.576, 11.73], [9.586, 7.378, 6.624], [9.504, 0.503, 5.199], [8.792, 3.213, 5.199], [6.974, 1.133, 5.009], [5.893, 2.824, 10.226], [6.045, 9.573, 6.354], [5.755, 1.621, 11.289], [5.433, 1.809, 6.896], [8.686, 4.574, 6.144], [0.254, 2.353, 11.991], [9.935, 1.571, 13.12], [2.392, 5.088, 10.303], [1.196, 0.878, 8.15], [6.658, 3.316, 15.077], [10.424, 8.464, 5.727], [8.73, 2.391, 20.32], [3.324, 2.43, 18.257], [1.594, 2.401, 20.277], [8.795, 6.204, 17.946], [10.328, 0.984, 22.176], [3.27, 3.793, 19.855], [6.863, 7.079, 18.358], [6.459, 8.852, 15.339], [4.856, 1.069, 18.773], [10.314, 3.795, 19.753], [10.145, 8.799, 19.851], [6.9, 8.486, 19.858], [6.828, 4.763, 23.564], [1.559, 5.002, 20.068], [5.079, 8.715, 23.929], [4.878, 2.342, 20.376], [5.079, 7.347, 22.458], [6.78, 1.654, 19.0], [3.324, 3.512, 21.978], [6.828, 6.231, 22.17], [10.331, 3.512, 21.981], [10.327, 4.761, 23.567], [3.326, 0.983, 22.173], [8.718, 1.112, 18.47], [5.075, 3.466, 23.929], [1.58, 8.712, 23.93], [8.643, 7.43, 20.34], [10.327, 6.231, 22.174], [5.1, 7.451, 20.373], [1.58, 3.465, 23.941], [1.577, 0.654, 23.991], [8.578, 0.658, 23.99], [1.929, 0.584, 16.52], [8.574, 5.91, 23.988], [6.835, 3.51, 21.981], [5.079, 0.656, 23.983], [5.148, 4.807, 19.911], [5.078, 2.097, 22.457], [6.835, 8.76, 21.975], [1.581, 1.265, 18.433], [1.577, 7.346, 22.456], [1.577, 5.908, 23.988], [8.578, 7.348, 22.456], [1.621, 6.351, 18.432], [5.386, 0.956, 16.848], [10.366, 7.584, 18.289], [10.425, 2.424, 18.282], [1.616, 7.83, 20.192], [10.328, 10.008, 23.561], [3.531, 8.723, 19.867], [2.994, 0.03, 19.261], [4.824, 6.329, 16.192], [3.33, 6.232, 22.174], [6.83, 10.012, 23.56], [10.33, 8.761, 21.974], [0.133, 10.462, 18.9], [6.802, 3.514, 19.81], [8.395, 4.76, 19.438], [1.577, 2.099, 22.465], [8.58, 2.101, 22.463], [3.327, 10.008, 23.56], [8.583, 3.466, 23.939], [8.311, 10.186, 17.063], [0.04, 5.097, 18.065], [3.327, 4.76, 23.565], [6.831, 0.982, 22.17], [5.372, 9.732, 19.366], [5.08, 5.908, 23.991], [8.581, 8.715, 23.931], [5.041, 6.052, 18.246], [3.327, 8.76, 21.973], [3.495, 7.518, 18.298], [3.474, 7.54, 15.471], [4.048, 9.221, 16.088], [2.098, 8.604, 14.539], [8.711, 7.457, 16.245], [6.16, 4.099, 17.709], [3.402, 3.593, 15.894], [8.178, 2.426, 17.018], [8.499, 8.49, 13.58], [10.241, 9.522, 15.246], [7.113, 0.684, 14.619], [1.349, 10.364, 14.918], [8.373, 9.102, 15.556], [5.385, 10.441, 15.349], [8.18, 4.955, 11.016], [8.697, 2.535, 13.529], [2.215, 0.4, 13.199], [6.774, 6.196, 14.321], [0.293, 1.43, 14.455], [3.234, 5.012, 18.179], [0.055, 6.421, 14.562]]}, "structure_after_r2SCAN": {"cell_angstrom": [10.5, 10.5, 29.0], "elements": "O Si Si Si O O O Si O O O O O O O Si O O Si Si O O Si O O Si O O Si O Si O Si O Si O O O Si O O O O O Si Si O O O Si O O O O Si O O Si O O O O O Si O Si O Si Si Si O O O O O Hf O Hf O O Hf Hf Hf Hf Hf O O O Hf O O O O Hf O Hf O O O O O O O O O O O O O Hf O Hf Hf O Hf Hf O O O O Hf Hf O O O Hf O O Hf O Hf Hf Hf O O O Hf O O O O Hf O O Ta O O O O Tl O O O O Ta Ta Ta Tl O O Tl O O Tl", "tags": "11101010011010101100010010001110100001111110111101101010100001010011101011112111111121212122222122121222122212212221111121112221112222112212212111111111111111111111", "positions_angstrom": [[2.421, 6.206, 16.189], [6.96, 9.139, 10.357], [1.818, 7.684, 11.347], [6.634, 8.382, 7.267], [4.381, 1.197, 11.633], [3.826, 2.789, 8.582], [8.478, 8.751, 10.848], [9.465, 2.589, 8.035], [0.504, 2.255, 7.571], [0.506, 8.239, 12.175], [1.389, 7.956, 9.823], [0.215, 10.23, 7.528], [5.895, 8.147, 11.179], [9.564, 5.928, 5.847], [6.665, 0.201, 10.742], [0.152, 10.073, 5.893], [1.711, 3.567, 10.406], [6.579, 2.192, 12.572], [8.408, 1.641, 5.598], [4.251, 2.934, 7.042], [5.741, 6.997, 7.269], [4.958, 9.563, 13.128], [5.97, 5.375, 7.19], [7.142, 5.053, 6.126], [4.509, 1.03, 14.391], [5.689, 0.572, 5.86], [8.088, 7.968, 6.724], [10.138, 7.206, 8.158], [0.623, 2.382, 10.449], [2.182, 6.057, 11.494], [7.406, 1.961, 13.945], [8.391, 1.663, 7.233], [5.055, 3.798, 9.373], [6.766, 9.087, 8.709], [2.854, 0.858, 5.906], [1.548, 0.157, 5.233], [4.211, 0.313, 5.19], [1.238, 1.034, 9.751], [0.557, 6.631, 9.304], [8.754, 9.451, 19.561], [4.657, 7.021, 13.52], [9.629, -0.008, 12.42], [4.079, 4.805, 10.176], [4.683, 4.481, 6.743], [9.466, 8.89, 12.186], [4.707, 8.136, 12.328], [8.581, 4.622, 16.324], [9.644, 2.583, 9.676], [3.076, 2.492, 5.98], [3.976, 0.42, 12.985], [1.822, 5.64, 8.885], [6.43, 4.784, 8.625], [10.183, 5.931, 10.419], [9.149, 4.119, 7.638], [7.682, 3.297, 16.508], [2.651, 0.53, 7.516], [3.268, 8.354, 11.626], [9.586, 7.378, 6.624], [9.504, 0.503, 5.199], [8.792, 3.213, 5.199], [6.974, 1.133, 5.009], [5.952, 2.732, 10.164], [6.045, 9.573, 6.354], [5.927, 1.538, 11.257], [5.433, 1.809, 6.896], [8.686, 4.574, 6.144], [0.394, 2.218, 12.007], [10.138, 1.361, 13.134], [2.43, 4.996, 10.25], [1.196, 0.878, 8.15], [6.874, 3.006, 15.079], [10.424, 8.464, 5.727], [9.166, 1.95, 20.196], [3.742, 2.009, 18.142], [2.019, 1.957, 20.164], [9.215, 5.788, 17.839], [10.767, 0.529, 22.05], [3.698, 3.354, 19.742], [7.29, 6.65, 18.25], [6.78, 8.537, 15.228], [5.279, 0.638, 18.659], [10.735, 3.358, 19.635], [10.574, 8.367, 19.723], [7.327, 8.058, 19.735], [7.267, 4.308, 23.439], [1.984, 4.56, 19.957], [5.518, 8.26, 23.804], [5.306, 1.901, 20.257], [5.518, 6.892, 22.333], [7.205, 1.22, 18.905], [3.762, 3.057, 21.853], [7.266, 5.775, 22.044], [10.77, 3.057, 21.856], [10.766, 4.306, 23.442], [3.765, 0.528, 22.048], [9.133, 0.7, 18.331], [5.514, 3.01, 23.804], [2.019, 8.256, 23.805], [9.075, 6.996, 20.212], [10.766, 5.776, 22.049], [5.518, 7.004, 20.227], [2.019, 3.01, 23.816], [2.016, 0.199, 23.866], [9.016, 0.203, 23.864], [2.241, 0.194, 16.397], [9.013, 5.454, 23.863], [7.274, 3.055, 21.856], [5.518, 0.201, 23.858], [5.562, 4.38, 19.837], [5.517, 1.642, 22.332], [7.274, 8.305, 21.85], [1.998, 0.839, 18.326], [2.016, 6.891, 22.33], [2.015, 5.453, 23.863], [9.017, 6.893, 22.331], [2.035, 5.922, 18.332], [5.79, 0.612, 16.739], [10.785, 7.172, 18.149], [10.849, 2.006, 18.154], [2.042, 7.381, 20.065], [10.767, 9.553, 23.436], [3.954, 8.299, 19.739], [3.417, -0.402, 19.133], [5.228, 5.984, 16.094], [3.768, 5.777, 22.048], [7.269, 9.556, 23.435], [10.769, 8.306, 21.849], [0.553, 10.039, 18.794], [7.226, 3.086, 19.698], [8.824, 4.329, 19.333], [2.016, 1.644, 22.34], [9.019, 1.646, 22.337], [3.766, 9.553, 23.435], [9.022, 3.011, 23.814], [8.687, 9.818, 16.899], [0.458, 4.676, 17.966], [3.766, 4.305, 23.44], [7.27, 0.527, 22.045], [5.792, 9.294, 19.239], [5.518, 5.453, 23.866], [9.02, 8.26, 23.806], [5.458, 5.646, 18.183], [3.766, 8.305, 21.848], [3.899, 7.118, 18.157], [3.85, 7.18, 15.417], [4.393, 8.867, 16.039], [2.451, 8.261, 14.493], [9.069, 7.048, 16.119], [6.57, 3.724, 17.662], [3.772, 3.275, 15.786], [8.549, 2.042, 16.916], [8.711, 8.204, 13.428], [10.544, 9.119, 15.039], [7.289, 0.414, 14.394], [1.639, 10.009, 14.795], [8.699, 8.686, 15.434], [5.676, 10.11, 15.238], [8.215, 5.018, 10.963], [8.928, 2.336, 13.592], [2.438, 0.081, 13.072], [7.086, 5.817, 14.259], [0.548, 1.1, 14.414], [3.667, 4.605, 18.085], [0.485, 6.108, 14.37]]}, "run_times": ["melt and quench of 2 cells with the learned potential PET-MAD, 64 runs (164 atoms): 2,117 to 5,622 s each on 4 vCPUs (AMD EPYC, Intel Xeon).", "r²SCAN relaxation, 128 runs (164 atoms): 115 to 777 s each on 16 vCPUs (AMD EPYC, Intel Xeon).", "HSE06 single point, 4 runs (164 atoms): 643 to 810 s each on 16 vCPUs (AMD EPYC)."]}